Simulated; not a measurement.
{"formula": "Sc2Rh3Pd3", "space_group": "Pmmm", "property": "relaxed structure and formation energy", "method": {"name": "r²SCAN", "program": "dft", "known_error": "On alloys and other crystals with few anions or none in our tests, it missed measured formation enthalpies by 0.05 eV per atom and volumes by 1.5% on average. Its competing phases and elements may have used any of our builds. Put on one zero, their energies agreed within 0.13 meV per atom in nine of ten, but about one magnetic run in fifty ended in another state."}, "notes": ["A learned potential took the relaxation's first steps, and DFT finished it. No distortion of lower symmetry was looked for, except any that an order of spins or orbitals brings, so the crystal may be unstable against one.", "The hull is built from a list of measured and predicted phases of these elements, in the same method. Most of those were relaxed by a learned potential and then loosely by DFT, which in a few left the potential's cell as it was.", "In our tests the cohesive energies of 22 transition metals missed by 0.4 eV per atom on average, and a compound carries its elements' errors in proportion.", "The states at the Fermi level are averaged over about 0.1 eV.", "A label such as Rh1 counts that element's sites, in the structure's order.", "The formation energy is relative to hcp Sc (ferromagnetic in r²SCAN, unlike the real metal; the moments lower that metal by about 40 meV per Sc atom), fcc Rh and fcc Pd (ferromagnetic in r²SCAN, unlike the real metal; the moments lower that metal by about 10 meV per Pd atom).", "Our list of phases has no other structure of this formula, so none was compared.", "The calculation leaves out spin–orbit coupling, which is strong on Rh, and can change or remove the moments, and with them the order and any gap."], "caution": "Some of these results are doubtful; see the notes after them.", "values": {"formation_energy_eV_per_atom": -0.69, "energy_above_hull_meV_per_atom": 66, "cohesive_energy_eV_per_atom": 5.27, "band_gap_eV": 0.0, "states_at_fermi_level_per_eV_per_atom": 0.9, "unenhanced_sommerfeld_coefficient_mJ_per_K2_per_mol_of_atoms": 2.12, "density_g_per_cm3": 9.78, "volume_Å3_per_atom": 15.23, "magnetic_order": "antiferromagnetic", "kind_of_order_is_decided_in_this_method": true, "net_moment_μB_per_formula_unit": 0.0, "dimensions_of_bonding": 3, "is_polar": false, "nearest_neighbours_Å": {"Sc–Rh": 2.75, "Rh–Pd": 2.76, "Pd–Pd": 2.78}, "neighbours": {"Sc": "6 Rh (2 at 2.75, 2 at 2.77 and 2 at 2.79 Å) and 6 Pd (4 at 2.79 and 2 at 2.80 Å) [cuboctahedron]", "Rh1": "4 Sc at 2.75 Å, 4 Pd at 2.78 Å and 4 Rh at 2.79 Å [cuboctahedron]", "Rh2": "4 Sc at 2.79 Å and 8 Pd at 2.79 Å [cuboctahedron]", "Rh3": "4 Pd at 2.76 Å, 4 Sc at 2.77 Å and 4 Rh at 2.79 Å [cuboctahedron]", "Pd1": "4 Pd at 2.78 Å, 4 Rh at 2.79 Å and 4 Sc at 2.80 Å [cuboctahedron]", "Pd2": "6 Rh (2 at 2.76, 2 at 2.78 and 2 at 2.79 Å), 2 Pd at 2.78 Å and 4 Sc at 2.79 Å [cuboctahedron]"}, "shortest_distances_of_other_pairs_Å": {"Sc–Sc": 3.86}, "lowest_mixture_of_other_formulas": [{"formula": "ScPd3", "space_group": "Pm-3m", "share_of_atoms": 0.5, "formation_energy_eV_per_atom": -0.867, "structure_is_from": "the Materials Project"}, {"formula": "ScRh3", "space_group": "Pm-3m", "share_of_atoms": 0.5, "formation_energy_eV_per_atom": -0.646, "structure_is_from": "the Materials Project"}], "energy_above_that_mixture_meV_per_atom": 66}, "structure": {"cell": {"a": 3.929, "b": 3.971, "c": 7.811}, "sites": [["Sc", "2q", 0, 0, 0.247], ["Rh", "1b", 0.5, 0, 0], ["Rh", "1d", 0.5, 0, 0.5], ["Rh", "1e", 0, 0.5, 0], ["Pd", "1g", 0, 0.5, 0.5], ["Pd", "2t", 0.5, 0.5, 0.2488]], "relaxed_in": "r²SCAN", "before_relaxation": {"source": "a calculated one from the Alexandria database", "space_group": "Pmmm", "cell": {"a": 3.973, "b": 3.997, "c": 7.87}, "sites": [["Sc", "2q", 0, 0, 0.2463], ["Rh", "1b", 0.5, 0, 0], ["Rh", "1d", 0.5, 0, 0.5], ["Rh", "1e", 0, 0.5, 0], ["Pd", "1g", 0, 0.5, 0.5], ["Pd", "2t", 0.5, 0.5, 0.249]]}}, "notes_on_the_results": {"notes": ["DFT often gives a metal weak moments that the real one lacks, so this one's may not be real."]}, "run_times": {"relaxation_and_ground_state": ["The learned potential PET-MAD, first guess at the structure, which DFT may not use (8 atoms): 9 s on 4 vCPUs (AMD EPYC).", "r²SCAN single point, 16 runs (8 atoms): from 25 s (280 k-points, light settings) to 71 s (280 k-points, spin-polarised, light settings) on 4 vCPUs (Intel Xeon), summing to 11 min.", "r²SCAN single point, 5 runs (spin-polarised): from 9 s (16 atoms, 140 k-points, light settings) to 34 s (16 atoms, 420 k-points) on 16 vCPUs (AMD EPYC), summing to 1.8 min.", "r²SCAN relaxation, 3 runs: from 12 s (8 atoms, 320 k-points, 5 steps) to 59 s (16 atoms, 420 k-points, spin-polarised, 5 steps) on 16 vCPUs (AMD EPYC), summing to 86 s.", "r²SCAN single point with band energies (16 atoms, 420 k-points, bands at 186 k-points, spin-polarised): 54 s on 16 vCPUs (AMD EPYC).", "Together these used 1.9 vCPU-hours."]}}